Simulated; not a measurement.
{"formula": "AlCr4Se8", "space_group": "F-43m", "property": "surface energy and work function", "of": {"face": "(1 1 1)", "terminations": ["Cr, with 3 Se at 1.40 Å beneath it as cut", "Al, with 4 Se at 0.81 Å beneath it as cut"]}, "method": {"name": "r²SCAN on a slab", "program": "dft", "known_error": "In our r²SCAN tests on four faces of Fe and Ni, work functions were 0.25 to 1.0 eV too low, and Fe's mean surface energy matched measurement; other magnets' are untested."}, "notes": ["The slab was started in the crystal's magnetic order, and no other was tried at the face.", "The surface stress is rough: in our test on one face of a metal, it went from 0.8 to 1.9 N/m with the mesh and the thickness.", "The moments are sizes, for each element's outermost atoms, however deep those lie. Each is within a sphere whose radius is about 0.4 of its atom's shortest bond, so a change in that bond at the face changes the value by that alone.", "The cut breaks 6.4 Cr–Se (2.60 Å) and 2.1 Al–Se (2.41 Å) bonds per nm², for the two new faces together.", "The slab's two sides differ, so its energy and stress are their means, and any pair of numbers is in the order of the terminations.", "The slab is bare and stoichiometric. A learned potential (PET-OMat) chose its cut and starting positions, from which r²SCAN relaxed it, with its middle held. A reconstruction may have been missed, and no other thickness was tried.", "The remaining notes are on the crystal's structure and ground state.", "Without a U, r²SCAN can turn an insulating sulfide or selenide with moments into a metal, as r²SCAN did GaV₄S₈ in our tests, though most such metals had no gap in HSE06 either.", "r²SCAN can give a metal moments that are too large, or that the real one lacks, and can choose the wrong order."], "caution": "Some of these results are doubtful; see the notes after them.", "values": {"mean_surface_energy_J_per_m2": 0.52, "work_function_eV": [4.64, 6.25], "mean_tensile_surface_stress_averaged_over_directions_N_per_m": 0.5, "outer_atoms_move_out_from_slab_middle_A": [{"Cr": -0.31}, {"Al": -1.8}], "moment_within_spheres_of_topmost_atoms_μB": [{"Cr": 2.95}, {"Cr": 2.84}], "their_moment_within_spheres_in_the_crystal_μB": [{"Cr": 2.85}, {"Cr": 2.85}]}, "structure": {"cell": {"a": 10.41}, "sites": [["Al", "4a", 0, 0, 0], ["Cr", "16e", 0.3824, 0.3824, 0.3824], ["Se", "16e", 0.1334, 0.1334, 0.1334], ["Se", "16e", 0.6201, 0.6201, 0.6201]], "relaxed_in": "r²SCAN", "starting_structure": "a calculated one, made by putting other elements into a structure from the Materials Project or the Crystallography Open Database and relaxing it with the learned potential PET-OMat", "slab": {"atoms": 26, "thickness_A": 12.0, "surface_cell": {"a": 7.36, "b": 7.36, "gamma": 120.0}}}, "ground_state": {"method": "r²SCAN", "program": "dft", "energy_above_hull_meV_per_atom": 11, "magnetic_order": "ferromagnetic"}, "notes_on_the_results": {"notes": ["Relaxing moves Al atoms by up to 1.8 Å, so the values are of a face that has rearranged, and may no longer end as it was cut.", "The remaining notes are on the crystal's structure and ground state.", "The ground state's Fermi level lies about 0.1 eV below a gap of about 0.7 eV, with 1 hole between them for every 13 atoms."]}, "run_times": {"this_property": ["The learned potential PET-OMat, first guess at the structure, which DFT may not use (13 atoms): 10 s on 4 vCPUs (AMD EPYC).", "The learned potential PET-OMat, screening and relaxations of candidate slabs, 3 runs (at most 96 atoms): from 53 s (1 face) to 2.0 min (7 faces) on 16 vCPUs, summing to 4.0 min.", "r²SCAN relaxation in a fixed cell, 3 runs (spin-polarised, cell with vacuum): from 50 s (26 atoms, 25 k-points, 6 steps) to 5.5 min (52 atoms, 15 k-points, 7 steps) on 16 vCPUs (AMD EPYC), summing to 7.2 min.", "r²SCAN single point, 6 runs (spin-polarised): from 59 s (26 atoms, 64 k-points, cell with vacuum) to 5.0 min (52 atoms, 64 k-points, cell with vacuum) on 16 vCPUs (AMD EPYC), summing to 14 min.", "Together these used 6.8 vCPU-hours.", "These runs were for 3 cuts of its faces together."]}}